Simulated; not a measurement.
{"subject": "BP with Sn on 6.25% of the B sites (2.7×10²¹ cm⁻³)", "series": ["Dopants on 6.25% of the B sites of BP (2.7×10²¹ cm⁻³)", "Sn on B in BP"], "host": {"name": "BP", "space_group": "F-43m", "conventional_vectors_ang": {"a": [4.536, 0.0, 0.0], "b": [0.0, 4.536, 0.0], "c": [0.0, 0.0, 4.536]}, "about": "Its lattice was relaxed beforehand in our DFT code, with r²SCAN.", "conduction_edge_at": "0.82 of the way from Γ to X", "valence_edge_at": "Γ"}, "cell": {"about": "One neutral dopant in a periodic cell with the undoped lattice, so the dopants form an ordered array, all of them substitutional, with no pairs, clusters or compensating defects. It doesn't show whether so much can be dissolved, or how much of it would be active in a real sample. In particular, one neutral dopant can't form a negative DX centre by taking another's electron.", "formula": "B15P16Sn", "nearest_dopants_apart_ang": 7.9, "vectors_ang": [[-4.536, 4.536, 4.536], [4.536, -4.536, 4.536], [4.536, 4.536, -4.536]]}, "structure": {"method": "r²SCAN in VASP 6.6.1 (our patched build), on a k-mesh of 4×4×4, shifted off Γ, with our own optimiser. PBEsol first relaxed 6 starts with no symmetry in a cell of 64 atoms: the dopant on its site, with its neighbours moved out or in, with a bond broken in either of two ways, and shaken. r²SCAN then relaxed the lowest few there, each with the symmetry that it nearly had, and the best once more with no symmetry and a bond stretched. The lowest, and up to three others that might be lower at this concentration, were then relaxed in this cell. A form with less symmetry is taken only if it's lower by about 0.03 eV. In r²SCAN, a dopant whose valence differs from the replaced atom's began with a moment, and unless one is given lost it, or was lower without it. A hybrid's own relaxation, which wasn't run, might trap a carrier that this leaves free.", "site": "B site, beside 4 P", "point_group": "-43m", "keeps_the_site's_symmetry": true, "dopant's_move_ang": 0.0, "bonds_ang": ["P 2.330", "P 2.330", "P 2.330", "P 2.330"], "the_replaced_atom's_bonds_ang": ["P 1.964", "P 1.964", "P 1.964", "P 1.964"], "atoms_near_the_dopant_ang": ["Sn 0.000 0.000 0.000", "P 1.345 -1.345 -1.345", "P -1.345 1.345 -1.345", "P -1.345 -1.345 1.345", "P 1.345 1.345 1.345", "B -0.001 -2.320 2.320", "B -0.001 2.320 -2.320", "B -2.320 -0.001 2.320", "B 2.320 2.321 0.001", "B 2.320 0.001 2.321", "B -2.320 2.320 -0.001", "B 0.001 2.320 2.320", "B 0.001 -2.320 -2.320", "B 2.320 -0.001 -2.320", "B 2.320 -2.320 -0.001", "B -2.320 0.001 -2.320", "B -2.320 -2.320 0.001", "P -1.105 1.105 3.408", "P 1.105 3.408 -1.105", "P -1.105 -1.105 -3.408", "P -1.105 -3.408 -1.105", "P -1.105 3.408 1.105", "P 1.105 -3.408 1.105", "P -3.408 -1.105 -1.105", "P 1.105 1.105 -3.408", "P 3.408 1.105 -1.105", "P 3.408 -1.105 1.105", "P 1.105 -1.105 3.408", "P -3.408 1.105 1.105"]}, "lattice_strain": {"method": "r²SCAN in VASP 6.6.1 (our patched build): the doped cell's stress, less the undoped cell's and corrected for the plane waves' cutoff and the forces left on its atoms, over the host's stiffness. This is the strain that would free the cell, to first order, averaged over the dopant's orientations. It includes the free carriers' own effect. The bands below are at the undoped lattice, and the gap's further change is the undoped host's under this strain, in r²SCAN.", "known_error": "Against measured lattices, for 17 dopants in Si, Ge, diamond, GaAs, GaSb and two oxides, the median error in the strain over the dopants' density was 0.25 Å³, or 9%, with every sign right, which passed our check. In those oxides, Nb's in SrTiO₃ was 1% too large, and Sn's in In₂O₃ 37% too small. It has no layered host.", "mean_linear_strain_percent": 1.96, "linear_strain_over_the_dopants'_density_ang3": 7.32, "gap's_further_change_eV": 0.081}, "bands": {"method": "Each method is a self-consistent run in VASP 6.6.1 (our patched build) on the structure above, with a Gaussian smearing of 0.08 eV and no spin–orbit coupling. Our own script unfolds its orbitals by projecting them on the host's Bloch states. A doped cell's band edge is where most of the weight of the host's edge state has gone, so the dopant's own states may lie in the gap beyond it. Where the dopant splits degenerate states, an edge or valley is the mean of those that fold onto one k-point of the cell. Changes are from the same cell with no dopant, and an edge's own shift is against the mean potential at the cores of the host's atoms beyond the dopant's neighbours. A share on an atom is that of the weight within all the atoms' spheres. Carriers count as free where over half of their orbital (or 35%, if that gives a whole number of them) lies on the host's few states nearest the edge, or nearly all on its nearest dozen, and the edge itself holds some. Two filled orbitals that share one such state evenly count as one. The plane waves reach 330 eV, with the PAW files B_GW, P_GW and Sn_d. The undoped host's Fermi surface for that many carriers comes from fine k-meshes of its primitive cell, in the same method, at 0 K, and gives the rigid bands' values. The unfolded band's shift and slope at 4 pairs of k-points then give the values with the dopant, and those with the same carriers in a uniform background in its place. Those points lie away from the array's Bragg planes, on HSE06's surface for the nearest of 0.5, 1, 2 or 3 carriers in the cell. An ordered array also slows an orbital just by mixing in the host's states that it folds nearby, as a random alloy wouldn't. So the slope is divided by that which the same mixture of up to 14 of the nearest would have in the rigid bands. The Fermi level and the edges keep the array's repulsion between those states, except among nearly level ones, whose mean is taken. The optical mass is ne²/ε₀ωp², with ωp unscreened, so a measured plasma edge lies lower by about √ε∞. It has no enhancement by phonons. None of these functionals has the carriers' dynamical screening, which narrows a real doped crystal's gap, and only the hybrid has part of their exchange. The array folds host states near the conduction edge onto each other, and the dopant's self-consistent potential mixes them. The scattering potential is the root-mean-square matrix element between those that first become nearly level, about 0.10 eV from the edge and 1.39 Å⁻¹ apart, times the cell's volume. Where a second band is nearly level at the same wavevector, the mean includes the element with it too, which may be zero by symmetry. In the Born approximation the rate of scattering between them goes as its square. It isn't a mobility, and says nothing of scattering between other states. It's left out where the dopant mixes them strongly with further levels.", "known_error": "The masses missed our check against measured plasma energies: for 10 pairs of host and dopant, HSE06's median error was 32%, and the meta-GGAs' 19 to 34%. In HSE06, Mo in In₂O₃ got no mass, and counts as a miss. P in Ge was within 1%, Sn in In₂O₃ about 10% too light, C in GaAs 45% too heavy, and Nb in SrTiO₃ 65% too light. Two labs' masses for Al in ZnO themselves differ by a factor of 1.8. The rise of the absorption edge, or of the Fermi level over the valence edge, missed our check: for 10 donors in oxides and GaN, HSE06's was always above the measured one, by a median of 0.24 eV, or 82%, and the meta-GGAs' by 0.23 to 0.29 eV. It had the right order in 39 of the 41 pairs of one lab's samples that differ by over 0.05 eV. The gap's narrowing by carriers missed our check: for Si in β-Ga₂O₃ and Zn in GaAs, HSE06 gave only about 12% of that inferred from measurements, and the meta-GGAs about 5%. In our tests on F in ZnO and Al in Si, a cutoff of 620 eV with finer grids moved the meta-GGAs' change of gap, Fermi level and mass by at most 1%. For Al in 54 atoms of Si, a finer k-mesh moved HSE06's by 3%, 1% and under 1%. The array's shape matters. For 147 dopants in two shapes of cell, scaled to one concentration, r²SCAN's change of gap differed by a median of 0.012 eV (28% of it), and for one in ten by over 0.04 eV, or more than its own size. Between two shapes of cell, for 120 donors and acceptors in r²SCAN, the dopant's effect on the Fermi level differed by a median of 0.006 eV (2% of its depth), and for one in ten by over 0.04 eV (9%). Its effect on the mass differed by under 4% of the mass for nine in ten.", "HSE06, a screened hybrid": {"k_mesh": "3×3×3, through Γ", "spin": "It was run without spin.", "outcome": "Each dopant gives 1 free electron to the host's conduction band, or 2.7×10²¹ cm⁻³.", "undoped_gap_eV": 1.962, "gap_change_eV": -0.362, "conduction_edge": {"shift_eV": -0.286, "weight_kept_percent": 88, "on_the_dopant_percent": 11.0}, "valence_edge": {"shift_eV": 0.076, "weight_kept_percent": 88, "on_the_dopant_percent": 7.1}, "free_electrons": {"with_the_dopant": {"fermi_level_above_the_conduction_edge_eV": 0.497, "fermi_level_above_the_valence_edge_eV": 2.097, "optical_mass_in_electron_masses": 0.429, "unscreened_plasma_energy_eV": 2.93}, "undoped_in_a_uniform_background": {"gap_change_eV": -0.07, "fermi_level_above_the_conduction_edge_eV": 0.486, "optical_mass_in_electron_masses": 0.424, "unscreened_plasma_energy_eV": 2.95}, "undoped_with_rigid_bands": {"fermi_level_above_the_conduction_edge_eV": 0.476, "optical_mass_in_electron_masses": 0.432, "unscreened_plasma_energy_eV": 2.92, "states_at_the_fermi_level_per_eV_cm3": 9.5e+21}}, "band_at_the_fermi_surface": {"slope_over_the_undoped_band's": 1.01, "at_each_pair_of_k_points": [1.01, 1.0, 1.0, 1.01], "with_only_the_seven_nearest_put_down_to_the_array": 1.0, "with_the_array's_own_slowing": 0.95, "weight_kept_percent": 82, "on_the_dopant_percent": 9.9, "mostly_in_its_shell": "s", "on_the_replaced_atom_when_undoped_percent": 2.4}, "scattering_potential_for_electrons_eV_ang3": 100.0, "notes": ["The dopant's effect on the Fermi level's depth is uncertain. Against the uniform background it's +0.01 eV by the sampled k-points, but -0.12 eV by the two cells' own k-meshes, of a depth of 0.50 eV."]}, "r²SCAN, a meta-GGA": {"k_mesh": "6×6×6, shifted off Γ", "spin": "It was run without spin.", "outcome": "Each dopant gives 1 free electron to the host's conduction band, or 2.7×10²¹ cm⁻³.", "undoped_gap_eV": 1.411, "gap_change_eV": -0.286, "conduction_edge": {"shift_eV": -0.214, "weight_kept_percent": 88, "on_the_dopant_percent": 9.9}, "valence_edge": {"shift_eV": 0.073, "weight_kept_percent": 89, "on_the_dopant_percent": 7.1}, "free_electrons": {"with_the_dopant": {"fermi_level_above_the_conduction_edge_eV": 0.479, "fermi_level_above_the_valence_edge_eV": 1.604, "optical_mass_in_electron_masses": 0.447, "unscreened_plasma_energy_eV": 2.88}, "undoped_in_a_uniform_background": {"gap_change_eV": -0.02, "fermi_level_above_the_conduction_edge_eV": 0.469, "optical_mass_in_electron_masses": 0.441, "unscreened_plasma_energy_eV": 2.89}, "undoped_with_rigid_bands": {"fermi_level_above_the_conduction_edge_eV": 0.468, "optical_mass_in_electron_masses": 0.442, "unscreened_plasma_energy_eV": 2.89, "states_at_the_fermi_level_per_eV_cm3": 9.4e+21}, "rigid_bands'_change_with_spin_orbit_coupling": {"fermi_level's_depth_eV": 0.0, "optical_mass_percent": 0}}, "band_at_the_fermi_surface": {"slope_over_the_undoped_band's": 0.99, "at_each_pair_of_k_points": [0.98, 0.99, 0.99, 1.0], "with_only_the_seven_nearest_put_down_to_the_array": 0.98, "with_the_array's_own_slowing": 0.94, "weight_kept_percent": 83, "on_the_dopant_percent": 9.1, "mostly_in_its_shell": "s", "on_the_replaced_atom_when_undoped_percent": 2.4}, "scattering_potential_for_electrons_eV_ang3": 94.0, "notes": ["The dopant's effect on the Fermi level's depth is uncertain, as another method's note shows."]}, "TASK, a meta-GGA made for band gaps": {"k_mesh": "6×6×6, shifted off Γ", "spin": "It was run without spin.", "outcome": "Each dopant gives 1 free electron to the host's conduction band, or 2.7×10²¹ cm⁻³.", "undoped_gap_eV": 1.479, "gap_change_eV": -0.334, "conduction_edge": {"shift_eV": -0.243, "weight_kept_percent": 84, "on_the_dopant_percent": 10.0, "split_between": [{"shift_eV": -0.243, "weight_percent": 84}, {"shift_eV": 0.466, "weight_percent": 10}]}, "valence_edge": {"shift_eV": 0.091, "weight_kept_percent": 89, "on_the_dopant_percent": 6.8}, "free_electrons": {"with_the_dopant": {"fermi_level_above_the_conduction_edge_eV": 0.522, "fermi_level_above_the_valence_edge_eV": 1.667, "optical_mass_in_electron_masses": 0.416, "unscreened_plasma_energy_eV": 2.98}, "undoped_in_a_uniform_background": {"gap_change_eV": -0.038, "fermi_level_above_the_conduction_edge_eV": 0.5, "optical_mass_in_electron_masses": 0.415, "unscreened_plasma_energy_eV": 2.98}, "undoped_with_rigid_bands": {"fermi_level_above_the_conduction_edge_eV": 0.496, "optical_mass_in_electron_masses": 0.417, "unscreened_plasma_energy_eV": 2.98, "states_at_the_fermi_level_per_eV_cm3": 8.7e+21}}, "band_at_the_fermi_surface": {"slope_over_the_undoped_band's": 1.0, "at_each_pair_of_k_points": [1.01, 1.0, 1.0, 1.01], "with_only_the_seven_nearest_put_down_to_the_array": 0.99, "with_the_array's_own_slowing": 0.94, "weight_kept_percent": 81, "on_the_dopant_percent": 9.1, "mostly_in_its_shell": "s", "on_the_replaced_atom_when_undoped_percent": 2.3}, "scattering_potential_for_electrons_eV_ang3": 110.0, "notes": ["The dopant's effect on the Fermi level's depth is uncertain. Against the uniform background it's +0.02 eV by the sampled k-points, but +0.06 eV by the two cells' own k-meshes, of a depth of 0.52 eV."]}, "LAK, a meta-GGA made for gaps and bonding": {"k_mesh": "6×6×6, shifted off Γ", "spin": "It was run without spin.", "outcome": "Each dopant gives 1 free electron to the host's conduction band, or 2.7×10²¹ cm⁻³.", "undoped_gap_eV": 1.767, "gap_change_eV": -0.334, "conduction_edge": {"shift_eV": -0.235, "weight_kept_percent": 86, "on_the_dopant_percent": 10.0, "split_between": [{"shift_eV": -0.235, "weight_percent": 86}, {"shift_eV": 0.409, "weight_percent": 8}]}, "valence_edge": {"shift_eV": 0.099, "weight_kept_percent": 88, "on_the_dopant_percent": 7.4}, "free_electrons": {"with_the_dopant": {"fermi_level_above_the_conduction_edge_eV": 0.481, "fermi_level_above_the_valence_edge_eV": 1.914, "optical_mass_in_electron_masses": 0.452, "unscreened_plasma_energy_eV": 2.86}, "undoped_in_a_uniform_background": {"gap_change_eV": -0.022, "fermi_level_above_the_conduction_edge_eV": 0.462, "optical_mass_in_electron_masses": 0.45, "unscreened_plasma_energy_eV": 2.86}, "undoped_with_rigid_bands": {"fermi_level_above_the_conduction_edge_eV": 0.46, "optical_mass_in_electron_masses": 0.451, "unscreened_plasma_energy_eV": 2.86, "states_at_the_fermi_level_per_eV_cm3": 9.4e+21}}, "band_at_the_fermi_surface": {"slope_over_the_undoped_band's": 1.0, "at_each_pair_of_k_points": [1.0, 0.99, 0.99, 1.0], "with_only_the_seven_nearest_put_down_to_the_array": 0.99, "with_the_array's_own_slowing": 0.94, "weight_kept_percent": 82, "on_the_dopant_percent": 9.5, "mostly_in_its_shell": "s", "on_the_replaced_atom_when_undoped_percent": 2.3}, "scattering_potential_for_electrons_eV_ang3": 99.0, "notes": ["The dopant's effect on the Fermi level's depth is uncertain. Against the uniform background it's +0.02 eV by the sampled k-points, but +0.05 eV by the two cells' own k-meshes, of a depth of 0.48 eV."]}, "agreement": "The methods agree on the number of free carriers. At the undoped lattice the gap narrows in HSE06, r²SCAN, TASK and LAK. Against the rigid bands', the optical mass changes by no more than 8% in HSE06, r²SCAN, TASK and LAK."}, "run_times": ["PBEsol relaxation of a doped cell in VASP, 6 runs (64 atoms): 102 to 303 s each on 8 vCPUs (AMD EPYC, Intel Xeon).", "r²SCAN relaxation of a doped cell in VASP (64 atoms): 192 s on 16 vCPUs (Intel Xeon).", "r²SCAN relaxation of a doped cell in VASP (64 atoms): 400 s on 32 vCPUs (AMD EPYC).", "r²SCAN relaxation of a doped cell in VASP (32 atoms): 203 s on 8 vCPUs (AMD EPYC).", "r²SCAN bands of the doped cell in VASP (32 atoms): 240 s on 8 vCPUs (AMD EPYC).", "r²SCAN stress of the doped cell in VASP (32 atoms): 229 s on 8 vCPUs (AMD EPYC).", "r²SCAN stress of the undoped cell in VASP (32 atoms): 216 s on 8 vCPUs (AMD EPYC).", "r²SCAN bands of the undoped cell in VASP (32 atoms): 206 s on 8 vCPUs (Intel Xeon).", "r²SCAN bands of the undoped cell with carriers in a uniform background in VASP (32 atoms): 232 s on 8 vCPUs (Intel Xeon).", "TASK bands of the doped cell in VASP (32 atoms): 199 s on 8 vCPUs (AMD EPYC).", "TASK bands of the undoped cell in VASP (32 atoms): 179 s on 8 vCPUs (AMD EPYC).", "TASK bands of the undoped cell with carriers in a uniform background in VASP (32 atoms): 239 s on 8 vCPUs (AMD EPYC).", "LAK bands of the doped cell in VASP (32 atoms): 186 s on 8 vCPUs (AMD EPYC).", "LAK bands of the undoped cell in VASP (32 atoms): 235 s on 8 vCPUs (Intel Xeon).", "LAK bands of the undoped cell with carriers in a uniform background in VASP (32 atoms): 226 s on 8 vCPUs (AMD EPYC).", "HSE06 bands of the doped cell in VASP (32 atoms): 890 s on 32 vCPUs (AMD EPYC).", "HSE06 bands of the undoped cell in VASP (32 atoms): 637 s on 32 vCPUs (AMD EPYC).", "HSE06 bands of the undoped cell with carriers in a uniform background in VASP (32 atoms): 627 s on 32 vCPUs (AMD EPYC)."]}